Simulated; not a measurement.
{"formula": "Re3S4Br", "space_group": "P2_1/c", "property": "surface energy and band edges", "of": {"face": "(0 0 1)", "termination": "Br, with S at 1.36 Å, ReS2 at 2.41 Å and 2 Re at 3.37 Å beneath it as cut"}, "method": {"name": "r²SCAN on a slab, with HSE06 for the band edges that are marked so", "program": "dft", "known_error": "In our tests on ten faces, ionisation energies were on average 0.4 eV off in HSE06 and 0.8 in r²SCAN, and up to 1.1 and 1.7 too low (MgO), and seven faces' affinities 0.3 and 0.4 eV off on average, and up to 0.9 and 1.2; the surface energy is untested."}, "notes": ["The band edges are the crystal's own, and leave out the face's states in the gap.", "The cut isn't flat, but goes round some atoms.", "The cut breaks 2.7 Re–Br (2.63 Å) bonds per nm², for the two new faces together.", "The slab is bare and stoichiometric. A learned potential (PET-OMat) chose its cut and starting positions, from which r²SCAN relaxed it, with its middle held. A reconstruction may have been missed.", "The values leave out spin–orbit coupling.", "The remaining notes are on the crystal's structure and ground state.", "The gap in r²SCAN is typically 20 to 30% too narrow, by our tests."], "values": {"surface_energy_J_per_m2": 0.27, "ionisation_energy_eV": 6.82, "electron_affinity_eV": 4.92, "ionisation_energy_hse06_eV": 7.24, "electron_affinity_hse06_eV": 4.74, "gap_at_face_eV": 1.54, "empty_surface_states_below_conduction_bottom_eV": 0.36, "tensile_surface_stress_averaged_over_directions_N_per_m": 0.0, "outer_atoms_move_out_from_slab_middle_A": {"Br": -0.2}}, "structure": {"cell": {"a": 6.411, "b": 11.577, "c": 11.274, "beta": 113.61}, "sites": [["Re", "4e", 0.0328, 0.064, 0.1555], ["Re", "4e", 0.0346, 0.1445, 0.9425], ["Re", "4e", 0.3065, 0.5225, 0.5617], ["S", "4e", 0.2234, 0.7121, 0.4685], ["S", "4e", 0.2745, 0.0582, 0.8479], ["S", "4e", 0.2838, 0.5948, 0.7542], ["S", "4e", 0.347, 0.1694, 0.1489], ["Br", "4e", 0.0975, 0.1416, 0.3859]], "relaxed_in": "r²SCAN", "starting_structure": "a calculated one from the Materials Project", "slab": {"atoms": 64, "thickness_A": 20.7, "surface_cell": {"a": 6.41, "b": 11.58, "gamma": 90.0}}}, "ground_state": {"method": "r²SCAN", "program": "dft", "energy_above_hull_meV_per_atom": 0, "magnetic_order": "none"}, "notes_on_the_results": {"notes": ["Another cut of this face gives 0.26 J/m²."]}, "run_times": {"this_property": ["The learned potential PET-OMat, first guess at the structure, which DFT may not use (32 atoms): 9 s on 4 vCPUs (AMD EPYC).", "The learned potential PET-OMat, screening and relaxations of candidate slabs, 4 runs: from 2.0 min (at most 128 atoms, 1 face) to 11 min (at most 200 atoms, 1 face) on 16 vCPUs (AMD EPYC), summing to 25 min.", "r²SCAN relaxation in a fixed cell, 10 runs (cell with vacuum): from 14 s (32 atoms, 6 k-points, 5 steps) to 2.4 min (96 atoms, 8 k-points, 5 steps) on 16 vCPUs, summing to 9.9 min.", "r²SCAN single point, 15 runs: from 14 s (32 atoms, 32 k-points) to 2.2 min (96 atoms, 10 k-points, cell with vacuum) on 16 vCPUs (Intel Xeon), summing to 12 min.", "r²SCAN single point, 4 runs (32 atoms, cell with vacuum): from 38 s (4 k-points) to 1.7 min (8 k-points) on 4 vCPUs (Intel Xeon), summing to 4.3 min.", "r²SCAN single point with band energies, 5 runs (cell with vacuum): from 76 s (64 atoms, 8 k-points, bands at 14 k-points) to 3.5 min (96 atoms, 10 k-points, bands at 17 k-points) on 16 vCPUs (Intel Xeon), summing to 12 min.", "r²SCAN single point with band energies, 2 runs (32 atoms, 12 k-points, bands at 1 k-point): 24 s each on 4 vCPUs (Intel Xeon).", "HSE06 single point with band energies (32 atoms, 12 k-points, bands at 2 k-points): 56 s on 32 vCPUs (Intel Xeon).", "HSE06 single point, 5 runs (cell with vacuum): from 42 s (32 atoms, 4 k-points) to 8.7 min (64 atoms, 6 k-points) on 16 vCPUs (Intel Xeon), summing to 20 min.", "Together these used 22 vCPU-hours.", "These runs were for 5 cuts of its faces together."]}}